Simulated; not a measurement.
{"property": "adsorption energy", "adsorbate": "H", "adsorbate_name": "hydrogen atom", "adsorbate_formula": "H", "surface": "bare Cu₂O(111)", "series": ["Adsorption of single atoms on bare Cu₂O(111), changing the element", "Adsorption of H on bare oxides, changing the oxide"], "definition": "The energy of the slab with one adsorbate, less those of the relaxed clean slab and the free adsorbate, so that a negative one means binding. It has no zero-point, thermal or spin–orbit term.", "method": "Plane-wave PAW DFT, with a dipole correction and Gaussian smearing of 0.01 eV, extrapolated to none. r²SCAN+rVV10 relaxed the slabs at a cutoff of 570 eV with the Γ point. rev-vdW-DF2, RPBE-D3, HSE06-D3 and ωB97M-V are self-consistent single points on those structures, at 510 eV (570 for ωB97M-V). D3 is the dftd3 library's, with zero damping for RPBE and Becke–Johnson damping for HSE06. The free adsorbate is in a box, at Γ. The DFT code's cutoffs are the middle of a smooth edge, and its single points have its search for lower electronic states. Its runs with the adsorbate are spin-polarised, with the total moment held.", "slab": "The slab was cut from the bulk crystal, with 4 trilayers, of which the lowest 2 are held. Its back is bare and relaxed. Its cell has 32 O and 64 Cu, and one adsorbate on one side, which is 0.81 per nm².", "search": "The learned potential PET-MAD with D3 proposed poses from 64 starts and 8 further moves. DFT took a few steps in 10 trials, and went on to relax 3. The search didn't look for reactions with the surface or for sites beneath it, which may lie lower. Starts were put in contact, so a barrier may lie between the gas and a structure here.", "known_errors": "Against 25 measured energies of small molecules on bare MgO, TiO₂ and ZnO, r²SCAN+rVV10 passed our check. It missed them by 0.12 eV on average (20% of their mean), always binding too strongly, and changes between like cases by 0.08 eV (23%). The other methods' errors in the energies were 9% in rev-vdW-DF2, 17% in RPBE-D3, 24% in HSE06-D3 and 19% in ωB97M-V. None of those adsorbates was a radical or a reactive fragment, so this case counts as unchecked. In 76 adsorptions of molecules on silicon and, less often, its oxide and nitride, mostly weak ones, the mean differences from our values corrected to CCSD(T) were 8% (0.05 eV) for r²SCAN+rVV10, 10% for rev-vdW-DF2, 12% for ωB97M-V, 15% for RPBE-D3 and 17% for HSE06-D3. In 70 random cases, two searches that were at least as thorough as this one differed by over 0.05 eV in five (by up to 1.2 eV, or about 50%), and in a sixth only one of them found a minimum with the molecule whole. So a lower structure is missed in a few per cent or more. In 25 cases, 1.3 to 2 times the area moved the energy by 0.02 eV on average (1%), and 0.19 at most. In 27 cases on nine crystalline faces, a slab half as thick again moved it by 0.01 eV on average (1%) and 0.08 at most, but on rutile TiO₂(110) the thickness moved it by up to 0.3 eV (12%).", "notes": ["This is the stoichiometric face, whose singly bonded Cu have sunk sideways, 1.6 Å from their sites, and move easily. A face without them may be more stable, and wasn't tried.", "The energies here count from a higher, metastable form."], "doubts": ["Some of these results are doubtful; see the notes after them."], "adsorption_energy_eV": {"r²SCAN+rVV10": -2.38, "rev-vdW-DF2": -2.33, "RPBE-D3": -2.21, "HSE06-D3": -2.09, "ωB97M-V": -2.02}, "agreement": "The 5 functionals agree on the sign. They span 0.36 eV, or 15% of r²SCAN+rVV10's value.", "the_same_from_half_of_H2_eV": {"r²SCAN+rVV10": -0.04, "rev-vdW-DF2": 0.1, "RPBE-D3": 0.08, "HSE06-D3": 0.18, "ωB97M-V": 0.33}, "in_r²SCAN+rVV10": {"geometry": {"about": "A bond here is a distance within 0.4 Å of the sum of two covalent radii, or 0.3 Å with H.", "binding": "It is bonded to 2 Cu of the surface.", "bonds_to_the_surface": {"adsorbate H to surface Cu (which had bonds to 1 O)": {"ang": [1.51], "bond_index_ICOBI": [0.49]}, "adsorbate H to surface Cu (which had bonds to 2 O)": {"ang": [1.84], "bond_index_ICOBI": [0.17]}}, "height_of_its_lowest_H_over_the_outermost_O_ang": 0.41, "largest_move_in_the_slab_but_for_H_ang": {"Cu": 0.88}, "shortest_distance_to_its_periodic_images_ang": 11.96}, "parts_of_the_energy_eV": {"straining_the_slab": 0.24, "joining_the_two_in_those_shapes": -2.62}, "rVV10's_term_within_the_whole_eV": -0.03, "bader_charges_e": {"net_on_the_adsorbate's_atoms": -0.26, "at_its_closest_bonds_before_and_after": {"surface Cu (which had bonds to 1 O)": [0.32, 0.37], "surface Cu (which had bonds to 2 O)": [0.63, 0.76]}}, "shift_of_the_vacuum_level_on_adsorption_eV": 0.06, "moments_muB": {"free_adsorbate": 1.0, "clean_slab": 0.0, "slab_with_the_adsorbate": 1.0, "of_which_on_the_adsorbate_by_hirshfeld": 0.05, "largest_on_an_atom_of_the_slab": {"Cu": 0.3}}, "vibrations": {"about": "Harmonic and unscaled. The slab is fixed. Modes against the surface are rough, and those under 100 cm⁻¹ aren't listed.", "adsorbed_per_cm": [1748, 729, 498], "change_of_zero_point_energy_on_adsorption_eV": 0.18}, "structure": {"about": "In Å, from the slab's nearest atom, with z along the outward normal.", "cell_ang": [[11.965, 0.0, 0.0], [-5.982, 10.362, 0.0], [0.0, 0.0, 26.0]], "adsorbate": ["H -0.35 -0.82 1.22"], "nearest_atoms_of_the_slab": ["Cu 0.00 0.00 0.00", "Cu -1.33 -2.07 0.29", "O 0.20 -3.01 -0.25", "Cu 1.75 -2.05 0.04", "O -3.04 -1.72 0.86", "Cu -3.15 -0.05 0.17", "O 0.17 0.83 -1.67", "Cu -1.49 2.56 0.34", "O 3.32 -1.37 0.64", "Cu -1.30 -0.07 -2.37", "Cu 3.18 0.32 0.06", "Cu 0.21 -2.83 -2.07"]}}, "orbital_levels_from_the_vacuum_eV": {"about": "A thin slab's edges differ from a thick crystal's, and may be those of either face. An empty level within 1.2 eV of the vacuum is left out.", "r²SCAN+rVV10": {"clean_slab_over_the_whole_zone": {"highest_filled": -5.16, "lowest_empty": -4.29}, "free_adsorbate": {"highest_filled": -7.98}, "with_the_adsorbate_on_the_mesh": {"highest_filled": -5.22, "lowest_empty": -4.88, "shares_of_those_on_the_adsorbate": [0.02, 0.06]}}, "HSE06": {"clean_slab_over_the_whole_zone": {"highest_filled": -5.8, "lowest_empty": -3.76}, "free_adsorbate": {"highest_filled": -8.71}, "with_the_adsorbate_on_the_mesh": {"highest_filled": -5.77, "lowest_empty": -4.53, "shares_of_those_on_the_adsorbate": [0.0, 0.1]}}}, "notes_on_the_results": {"doubts": ["An atom of the slab more than 5 Å from the adsorbate moved by 0.5 Å, so the value may depend on the size of the cell."]}, "runs_below": "They are those on the slab with its adsorbate, and any that ran out of memory. The references' had like inputs, and are left out with their warnings. The first steps were stopped after six on purpose, which the DFT code can call a failure.", "run_times": ["search for poses with the learned potential PET-MAD-S 1.6.0 and D3 (97 atoms): 457 s on 16 vCPUs (Intel Xeon).", "r²SCAN+rVV10 first steps from several poses in the DFT code, 3 runs (97 atoms): 293 to 707 s each on 8 vCPUs (AMD EPYC).", "r²SCAN+rVV10 relaxation, 3 runs (97 atoms): 65 to 259 s each on 8 vCPUs (AMD EPYC).", "r²SCAN+rVV10 forces at displaced structures, for vibrations, in the DFT code (97 atoms): 343 s on 8 vCPUs (AMD EPYC).", "r²SCAN+rVV10 single point (97 atoms): 457 s on 8 vCPUs (AMD EPYC).", "rev-vdW-DF2 and RPBE single points (97 atoms): 164 s on 8 vCPUs (AMD EPYC).", "HSE06 single point (97 atoms): 26 s on one H200.", "ωB97M-V single point (97 atoms): 59 s on one H200."]}